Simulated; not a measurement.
{"formula": "CrRu5Al4", "space_group": "P4/mmm", "property": "Mössbauer parameters", "of": {"nucleus": "99Ru"}, "method": {"name": "r²SCAN", "program": "dft", "known_error": "In our tests its isomer shifts missed 11 measured ones by 0.06 mm/s on average, of a range of 1.9."}, "notes": ["The parameters are for atoms at rest. Velocities are for the γ ray of 89.4 keV. The coupling is eQVzz, for the excited level's tabulated quadrupole moment Q of +231 mb (Stone, IAEA, INDC(NDS)-0833, 2021). A site's number counts its element's sites in the structure's order.", "The hyperfine field rests on the calculated magnetic order, leaves out its orbital and dipolar parts, which can be as large, and isn't given as a value. In our tests on two oxides, with parallel spins, it was 0.9 and 2.9 times the measured one.", "The isomer shift is against Ru metal, from the density at the nucleus by a straight line that is fitted to the measured shifts of 11 sites. Four of those are complex ions, which we calculated in salts of our own choice. We haven't compared this nucleus's calculated couplings with measured ones.", "The gradients are those of the magnetic state, whose order, uneven filling of the orbitals or slight distortion can give a site a gradient or an asymmetry that the structure's symmetry forbids.", "The remaining notes are on the crystal's structure and ground state.", "r²SCAN puts the magnetic metals Cr, Fe and Co too low in energy beside many of their compounds, so one that has been made can seem unstable, most of all where that element is among its competing phases.", "r²SCAN can give a metal moments that are too large, or that the real one lacks, and can choose the wrong order."], "caution": "Some of these results are doubtful; see the notes after them.", "values": {"sites": {"Ru1": {"isomer_shift_mm_per_s": -0.37, "quadrupole_coupling_mm_per_s": null, "contact_hyperfine_field_T": null}, "Ru2": {"isomer_shift_mm_per_s": -0.17, "quadrupole_coupling_mm_per_s": -0.07, "Vzz_1e21_V_per_m2": -0.88, "asymmetry": 0, "Vzz_axis": "along c", "contact_hyperfine_field_T": null}, "Ru3": {"isomer_shift_mm_per_s": -0.39, "quadrupole_coupling_mm_per_s": 0.04, "Vzz_1e21_V_per_m2": 0.47, "asymmetry": 0, "Vzz_axis": "along c", "contact_hyperfine_field_T": null}}, "mean_isomer_shift_mm_per_s": -0.3}, "structure": {"cell": {"a": 2.97, "c": 14.965}, "sites": [["Cr", "1a", 0, 0, 0], ["Ru", "1d", 0.5, 0.5, 0.5], ["Ru", "2h", 0.5, 0.5, 0.0985], ["Ru", "2h", 0.5, 0.5, 0.299], ["Al", "2g", 0, 0, 0.202], ["Al", "2g", 0, 0, 0.4005]], "relaxed_in": "r²SCAN", "starting_structure": "a calculated one from the Alexandria database"}, "ground_state": {"method": "r²SCAN", "program": "dft", "energy_above_hull_meV_per_atom": 9, "magnetic_order": "antiferromagnetic"}, "notes_on_the_results": {"notes": ["At Ru1 the quadrupole coupling comes out as 0.02 mm/s in size. That isn't given as a value, since a coarser mesh of k-points changes it by 0.05 mm/s.", "At Ru1 the calculation gives a contact hyperfine field of zero.", "At Ru2 the calculation gives a contact hyperfine field of size 5.8 T.", "At Ru3, a coarser mesh of k-points changes the quadrupole coupling by 0.01 mm/s.", "At Ru3 the calculation gives a contact hyperfine field of size 0.5 T.", "By Löwdin's projections, Ru2's d orbitals hold 7.42 electrons, and dxy + dx²−y² − (dxz + dyz)/2 − dz² is 0.00, with z along the axis of Vzz; Ru3's d orbitals hold 7.62 electrons, and dxy + dx²−y² − (dxz + dyz)/2 − dz² is 0.00, with z along the axis of Vzz. These counts move charge from anions to cations, so they compare only between sites with like neighbours, and to about 0.03 electron. A positive imbalance makes Vzz more positive, but uneven p orbitals, which aren't counted, often outweigh it."]}, "run_times": {"this_property": ["r²SCAN single point with electric field gradients, 2 runs (20 atoms, spin-polarised): 58 s (324 k-points) and 96 s (900 k-points) on 16 vCPUs (AMD EPYC).", "r²SCAN single point (20 atoms, 338 k-points, spin-polarised): 92 s on 16 vCPUs (AMD EPYC).", "Together these used 66 vCPU-minutes."]}}